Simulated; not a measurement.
{"material": "A free film of monoclinic (P2₁/c) HfO2 with (110) faces, 8 layers of cations thick, at its crystal's own lattice, with 3 × (HCl taken up) on each face of the cell", "series": ["A free film of monoclinic (P2₁/c) HfO2 with (110) faces, 8 layers of cations thick, at its crystal's own lattice, with both faces ended alike. What changes is the ending.", "A free film of HfO2 with faces that come from the fluorite cube's {110}, 8 layers of cations thick, at its crystal's own lattice, with 3 × (HCl taken up) on each face of the cell. What changes is the phase and its face.", "A free film of monoclinic (P2₁/c) HfO2 with (110) faces, 8 layers of cations thick, at its crystal's own lattice, with n × (HCl taken up) on each face of the cell. What changes is the number n.", "A free film of a compound in the phase monoclinic (P2₁/c) with (110) faces, 8 layers of cations thick, at its crystal's own lattice, with 3 × (HCl taken up) on each face of the cell. What changes is the compound."], "method": "Plane-wave PAW DFT in VASP 6.6.1, with static nuclei and a 600 eV cutoff, on a neutral periodic film of Hf16O32Cl6H6 with 14 Å of vacuum and a dipole correction. It was cut from the crystal's r²SCAN+rVV10 structure (indexed on a cell of 5.087, 5.183 and 5.249 Å at 90.0°, 99.3° and 90.0°), with a face of 5.249 × 7.262 Å at 96.5°. Energies are on a 2×1 k-mesh that is shifted off Γ. Levels are on a 2×2 one with Γ, which can miss a band's edge, and so are HSE06's energies, as differences from r²SCAN+rVV10's. One-shot HSE06 is HSE06's energy and levels on r²SCAN+rVV10's orbitals, without self-consistency. There is no vibrational energy, substrate or electrode. The learned potential PET-MAD, with an electrostatic term of ours, relaxed 1169 arrangements of a face on 3 cuts of the crystal, with the inside held, and then 78 whole films. It also relaxed 4 starts made from the forms that like films take at another thickness or strain, in a smaller cell or in a like compound. This film comes from such a start. With steps from PET-MAD, r²SCAN+rVV10 relaxed 9 structures, and this is the lowest that keeps the phase. The others ended +0.08, +0.09, +0.10, +0.11, +0.12, +0.14, +0.15 and +0.17 eV from it. No larger cell was searched, and no other phase unless this film or a like one fell into it. Every atom was free, with no symmetry. The other functionals' values are single points on that structure and on its crystal's. By our own marks, a film keeps its phase if at most a twentieth of its middle layers' bonds break, as few are new, and as vectors they lie within 0.42 Å of the crystal's on average. A bond that moves by over 1.2 Å counts as broken.", "known_errors": ["We have no measured energy for this sort of ending.", "The crystals' ionisation energies in HSE06, one-shot or self-consistent, against 9 from photoemission on oxides and GaN: 7% off on average (our mark is 10%), and 3 are too large in size; the changes between them are 71% off (mark 50%), and 24 of 27 go the right way. This missed our marks.", "A search with twice the effort, from another seed, found a lower form, by over 0.02 J/m², in 3 of 34 films with an ending or moved ions that keep their phase. The largest gain was 0.09 J/m², or 8% of their mean surface energy.", "The records give the forms so found, but a film with no such start may have missed as much.", "With hydrogen on the faces, the levels depend on which of several nearly tied arrangements is lowest. In 33 of our first 94 watered films with several forms, those within 0.1 eV of each other differed by over 0.5 eV in the vacuum's step, and by up to 1.9 eV, or 30% of an ionisation energy.", "In PBEsol, Quantum ESPRESSO's energies for each area differ from VASP's by 1.1% on average, in 82 of our bare films.", "On average over the 348 of our bare HfO2 films that had both, one-shot HSE06 differs from self-consistent HSE06 by 0.3% in the energy for each area, +0.05 eV (+0.6%) in the ionisation energy and +0.13 eV (+2.5%) in the gap.", "Another code, our DFT code, with its own PAW files, puts the polar, antipolar and tetragonal crystals' r²SCAN+rVV10 energies over the monoclinic's within 2.1 meV per cation of VASP's, and within 3.5%."], "thickness_at_the_crystal's_density_nm": 1.44, "r²SCAN+rVV10_phase": "Of the 78 bonds that its middle has as cut, it has broken 0, and it has made 0 new. As vectors they lie 0.06 Å from the crystal's. The coordination there is 6.8. So it keeps its phase.", "energies": {"about": "The film's energy over that of its crystal and the gases, for the area of its two faces, so it's their mean. The cell takes up 6 HCl, as free molecules at 0 K.", "surface_energy_J_per_m2": {"r²SCAN+rVV10": -0.177, "r²SCAN": -0.152, "PBEsol": -0.239, "LDA": -0.512, "one-shot HSE06": -0.093}, "the_compound's_usual_phase": "monoclinic (P2₁/c)", "the_film's_energy_over_that_phase's_crystal_and_the_gases_meV_per_cation": {"r²SCAN+rVV10": -52.4, "r²SCAN": -44.8, "PBEsol": -70.7, "LDA": -151.4, "one-shot HSE06": -27.4}, "coverage": "7.92 × (HCl taken up) per nm²", "energy_of_the_change_from_the_bare_film_eV": {"for": "each (HCl taken up)", "r²SCAN+rVV10": -1.637, "r²SCAN": -1.43, "PBEsol": -1.394, "LDA": -1.758, "one-shot HSE06": -1.267, "methods_agree_on_the_sign": "yes"}}, "r²SCAN+rVV10_stress": {"about": "The film's stress beyond its crystal's, as the mean of its two faces. It's positive where a face would shrink, and x is along the cell's first axis.", "surface_stress_N_per_m": {"xx": -1.72, "yy": -2.44, "xy": -0.82}}, "levels_eV": {"the_top's_vacuum_over_the_bottom's": {"r²SCAN+rVV10": -0.01, "r²SCAN": -0.01, "PBEsol": -0.01, "LDA": -0.01}, "about_the_edges": "Against the vacuum beside each face. The film's own edges are its last filled and first empty levels, wherever in the film they lie. The crystal's edges are those of the bulk, placed by the mean potential at the middle layers' cations, so they leave out surface states and confinement.", "the_film's_own_edges": {"r²SCAN+rVV10": {"top": {"ionisation_energy": 8.14, "electron_affinity": 4.05}, "bottom": {"ionisation_energy": 8.15, "electron_affinity": 4.06}, "gap": 4.09}, "one-shot HSE06": {"top": {"ionisation_energy": 8.8, "electron_affinity": 3.59}, "bottom": {"ionisation_energy": 8.8, "electron_affinity": 3.59}, "gap": 5.21}}, "the_crystal's_edges": {"r²SCAN+rVV10": {"top": {"ionisation_energy": 8.81, "electron_affinity": 4.26}, "bottom": {"ionisation_energy": 8.82, "electron_affinity": 4.26}, "gap": 4.56}, "one-shot HSE06": {"top": {"ionisation_energy": 9.55, "electron_affinity": 3.79}, "bottom": {"ionisation_energy": 9.55, "electron_affinity": 3.8}, "gap": 5.75}}, "change_in_the_crystal's_ionisation_energy_from_the_bare_film_as_the_faces'_mean": {"r²SCAN+rVV10": 2.63, "one-shot HSE06": 2.62, "methods_agree_on_the_sign": "yes"}}, "r²SCAN+rVV10_structure": {"about": "Coordinations are Hoppe's effective ones, with their weighted bond lengths. An anion's charge is Bader's, with its hydrogens'. A face's anions are those down to 1.2 Å under its outer layer of cations.", "space_group_within_0.05_A": "P-1", "its_cut_leaves_two_like_faces": true, "the_crystal": {"coordination": 6.8, "bond_A": 2.125, "bader_charge_e": 2.65, "anions": ["4 O on 3 cations at 2.08 Å, -1.30 e", "4 O on 4 cations at 2.19 Å, -1.35 e"]}, "layers_of_cations_from_the_top": {"coordination": [6.6, 6.7, 6.7, 6.8, 6.8, 6.7, 6.7, 6.6], "bond_A": [2.202, 2.149, 2.128, 2.127, 2.127, 2.128, 2.149, 2.202], "bader_charge_e": [2.61, 2.64, 2.66, 2.66, 2.66, 2.66, 2.64, 2.61]}, "spacings_between_them_A": [1.597, 2.038, 1.55, 2.07, 1.55, 2.038, 1.597], "their_changes_from_the_crystal's_percent": [6.2, -3.1, 3.1, -1.5, 3.1, -3.0, 6.2], "each_face's_anions_and_any_foreign_ones_inside": {"top": ["2 Cl on 1 cation at 2.49 Å, -0.66 e", "1 Cl on 2 cations at 2.56 Å, -0.67 e", "3 O on 3 cations at 2.07 Å, -1.29 e", "1 OH on 3 cations at 2.25 Å, -0.67 e", "1 OH2 on 1 cation at 2.14 Å, -0.01 e"], "bottom": ["2 Cl on 1 cation at 2.49 Å, -0.66 e", "1 Cl on 2 cations at 2.56 Å, -0.67 e", "3 O on 3 cations at 2.07 Å, -1.29 e", "1 OH on 3 cations at 2.25 Å, -0.67 e", "1 OH2 on 1 cation at 2.14 Å, -0.01 e"]}, "cell_A": [[5.249, 0.0, 0.0], [-0.822, 7.215, 0.0], [0.0, 0.0, 31.1]], "fractional_positions": {"Cl": "0.0992 0.7836 0.7745; 0.8275 0.2856 0.7740; 0.6018 0.8840 0.7213; 0.4284 0.9256 0.2787; 0.2028 0.5240 0.2260; 0.9308 0.0259 0.2255", "H": "0.2438 0.0683 0.7673; 0.4929 0.2157 0.7589; 0.4805 0.5206 0.7382; 0.5498 0.2889 0.2618; 0.5374 0.5939 0.2411; 0.7865 0.7413 0.2327", "O": "0.3070 0.1814 0.7515; 0.3812 0.5068 0.7118; 0.9027 0.5281 0.6988; 0.0693 0.0140 0.6810; 0.7226 0.2345 0.6665; 0.2485 0.3465 0.6435; 0.3972 0.7431 0.6414; 0.8931 0.7330 0.6368; 0.4667 0.0364 0.5939; 0.9674 0.0504 0.5920; 0.6230 0.4291 0.5896; 0.1379 0.5316 0.5672; 0.8187 0.7644 0.5483; 0.3317 0.8606 0.5270; 0.9809 0.2465 0.5239; 0.4814 0.2554 0.5219; 0.5489 0.5542 0.4781; 0.0495 0.5630 0.4761; 0.6986 0.9489 0.4730; 0.2115 0.0451 0.4517; 0.8925 0.2779 0.4328; 0.4074 0.3804 0.4104; 0.0630 0.7592 0.4080; 0.5636 0.7732 0.4062; 0.1372 0.0765 0.3632; 0.6331 0.0664 0.3586; 0.7819 0.4630 0.3565; 0.3077 0.5750 0.3334; 0.9610 0.7956 0.3190; 0.1276 0.2814 0.3012; 0.6491 0.3028 0.2882; 0.7233 0.6281 0.2485", "Hf": "0.0682 0.2826 0.7034; 0.1477 0.7563 0.6966; 0.6168 0.4971 0.6532; 0.7109 0.9750 0.6441; 0.1638 0.8014 0.5862; 0.2531 0.2784 0.5801; 0.6972 0.0180 0.5362; 0.7868 0.4920 0.5304; 0.2435 0.3175 0.4696; 0.3331 0.7915 0.4638; 0.7772 0.5311 0.4199; 0.8665 0.0081 0.4139; 0.3194 0.8346 0.3559; 0.4136 0.3124 0.3468; 0.8826 0.0533 0.3034; 0.9621 0.5269 0.2966"}}, "run_times": ["a crystal's r²SCAN+rVV10 relaxation in VASP, with steps from PET-MAD (12 atoms): 473 s on 16 vCPUs (AMD EPYC).", "a search of the faces with the learned potential PET-MAD, 8 runs (48 to 60 atoms): 143 to 615 s each on 16 vCPUs (AMD EPYC, Intel Xeon).", "a film's r²SCAN+rVV10 relaxation in VASP, with steps from PET-MAD, 10 runs (48 to 60 atoms): 497 to 1,561 s each on 16 vCPUs (AMD EPYC, Intel Xeon).", "relaxations with the learned potential PET-MAD, 6 runs (48 to 60 atoms): 19 to 49 s each on 8 vCPUs (AMD EPYC, Intel Xeon).", "a film's single points in VASP, in r²SCAN+rVV10, r²SCAN, PBEsol and the LDA, with Bader's charges by critic2, 2 runs (48 to 60 atoms): 842 to 893 s each on 16 vCPUs (AMD EPYC).", "a film's one-shot HSE06 single point in VASP, after one in r²SCAN+rVV10, 2 runs (48 to 60 atoms): 683 to 1,023 s each on 16 vCPUs (AMD EPYC).", "a crystal's single points in VASP, in r²SCAN+rVV10, r²SCAN, PBEsol and the LDA, with Bader's charges by critic2 (12 atoms): 161 s on 8 vCPUs (AMD EPYC).", "a crystal's one-shot HSE06 single point in VASP, after one in r²SCAN+rVV10, 2 runs (12 atoms): 135 to 168 s each on 8 vCPUs (AMD EPYC).", "a crystal's single points in VASP, in r²SCAN+rVV10, r²SCAN, PBEsol and the LDA, with Bader's charges by critic2 (12 atoms): 176 s on 16 vCPUs (AMD EPYC).", "a film's HSE06 single point in VASP, after one in r²SCAN+rVV10 (48 atoms): 2,405 s on 32 vCPUs (Intel Xeon).", "a crystal's HSE06 single point in VASP, after one in r²SCAN+rVV10 (12 atoms): 1,142 s on 32 vCPUs (AMD EPYC).", "a molecule's r²SCAN+rVV10 relaxation in VASP, and its single points in the other functionals (2 atoms): 239 s on 16 vCPUs (AMD EPYC)."]}